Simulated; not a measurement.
{"formula": "CaNi5As2", "space_group": "Immm", "property": "electric field gradients and quadrupole couplings", "method": {"name": "r²SCAN", "program": "our DFT code", "known_error": "In our tests on 74 crystals, none a known magnet or with a U, 83 quadrupole couplings lay typically 10% from the measured ones, but small ones can be far off, and in four salts with nearly degenerate d orbitals Fe's Mössbauer splittings were mostly 1.6 to 3 times too large."}, "notes": ["The gradients are for atoms at rest. Vzz is the tensor's principal value of largest size. A coupling is the size of eQVzz/h, for the isotope's tabulated quadrupole moment Q (Stone, IAEA, INDC(NDS)-0833, 2021). A site's number counts its element's sites in the structure's order.", "The gradients are those of the magnetic state, whose order, uneven filling of the orbitals or slight distortion can give a site a gradient or an asymmetry that the structure's symmetry forbids. Where it makes a site's atoms differ, the largest is given. An NQR line leaves out the hyperfine field of that order, which would split it."], "caution": "Some of these results are doubtful; see the notes after them.", "structure": {"cell": {"a": 3.724, "b": 6.623, "c": 9.028}, "sites": [["Ca", "2a", 0, 0, 0], ["Ni", "2d", 0.5, 0, 0.5], ["Ni", "8l", 0, 0.1841, 0.3547], ["As", "4j", 0.5, 0, 0.249]], "relaxed_in": "r²SCAN", "starting_structure": "a calculated one from the Alexandria database"}, "values": {"sites": {"Ca": {"Vzz_1e21_V_per_m2": 1.27, "asymmetry": 0.32, "isotope": "43Ca", "quadrupole_coupling_size_MHz": 1.25, "highest_NQR_line_MHz": 0.265}, "Ni1": {"Vzz_1e21_V_per_m2": 1.35, "asymmetry": 0.68, "isotope": "61Ni", "quadrupole_coupling_size_MHz": 5.3, "highest_NQR_line_MHz": 2.84}, "Ni2": {"Vzz_1e21_V_per_m2": -1.54, "asymmetry": 0.15, "isotope": "61Ni", "quadrupole_coupling_size_MHz": 6.01, "highest_NQR_line_MHz": 3.02}, "As": {"Vzz_1e21_V_per_m2": 6.44, "asymmetry": 0.24, "Vzz_axis": "along a", "isotope": "75As", "quadrupole_coupling_size_MHz": 48.4, "highest_NQR_line_MHz": 24.4}}}, "ground_state": {"method": "r²SCAN", "program": "our DFT code", "energy_above_hull_meV_per_atom": 69, "magnetic_order": "ferromagnetic", "kind_of_order_is_decided_in_this_method": false}, "notes_on_the_results": {"notes": ["By Löwdin's projections, As's p orbital along the axis of Vzz holds 1.28 electrons, and the two across it 1.33 each on average. These counts move charge from anions to cations, so they compare only between sites with like neighbours, and to about 0.03 electron. In our tests an imbalance of under 0.2 electron followed the gradient poorly.", "The gradient at Ni1 and Ni2 is less sure than the known error says. In our repeats of gradients over 0.3 × 10²¹ V/m² that passed our other checks, our DFT code's and VASP's sizes differed by over a quarter at 17 of 48 sites of Ni and 12 of 44 of Ir, against 4% of all others.", "At Ca, Ni1 and Ni2, a coarser mesh of k-points may change the gradient by up to a quarter, or by 0.04 × 10²¹ V/m² where it is small.", "The remaining notes are on the crystal's structure and ground state.", "The magnetic order is undecided, since the lowest states are too close to rank with confidence. DFT often gives a metal weak moments that the real one lacks, so this one's may not be real."]}, "run_times": {"this_property": ["Our DFT code, r²SCAN single point with electric field gradients, 2 runs (8 atoms, spin-polarised): 62 s (1,728 k-points) and 2.4 min (3,645 k-points) on 16 vCPUs (AMD EPYC).", "Our DFT code, r²SCAN single point (8 atoms, 864 k-points, spin-polarised): 41 s on 16 vCPUs (AMD EPYC).", "Together these used 66 vCPU-minutes."]}}